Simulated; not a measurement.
{"formula": "NaPbIn2Br5", "space_group": "Cmc2_1", "property": "orbital make-up of the electronic states", "method": {"name": "r²SCAN+rVV10, with Löwdin's projections of the states", "program": "our DFT code", "known_error": "In our tests on 61 crystals, our DFT code and VASP agreed within 0.05 eV on a centre and 1 point on a share nine times in ten, but another choice of orbitals often changes a share by 10 to 60% of itself, and typically moves a centre by 0.1 eV, or by 0.3 for an early metal's d and 0.7 for a metal's p."}, "notes": ["Our DFT code projects the states on free atoms' orbitals, made orthogonal by Löwdin's method, and our own script averages over energy, so counts and shares are approximate.", "A shell's centre is the mean energy of the middle 80% of its filled states, over all its element's atoms, and its marks are the means around their 10% and 90% points. Its count includes its share of the bonds, so a formally empty shell has one too.", "Energies are from the valence-band top, and states are counted down to −17 eV. A shell may have gaps between its marks, so its centre is a mean and needn't be a level. Weight in a distant band can pull a mark far out, and the centre too.", "The shares of the highest filled and the lowest empty state are means over any states that are degenerate with them. Those within 0.3 eV can differ, since a flatter band nearby can outweigh that state.", "The rest of the states lies in shells that aren't named, such as most elements' outer s, or in no orbital, as between the atoms. Most metals' empty p shells aren't projected on, so their neighbours' counts and shares take in part of that weight.", "These states are calculated without spin–orbit coupling, which would split Br 4p, In 5p and Pb 6p.", "The remaining notes are on the crystal's structure and ground state.", "Without spin–orbit coupling, the gap in r²SCAN+rVV10 of a halide of Tl or Pb is typically about 10% too narrow.", "With spin–orbit coupling a gap in r²SCAN+rVV10 is usually too narrow, so it needn't be nearer the real one than the gap without."], "caution": "The crystal's structure or ground state is in some doubt; see the notes after the results.", "structure": {"cell": {"a": 4.429, "b": 19.159, "c": 13.739}, "sites": [["Na", "4a", 0, 0.0327, 0], ["Pb", "4a", 0, 0.278, 0.4552], ["In", "4a", 0, 0.3728, 0.1682], ["In", "4a", 0, 0.3999, 0.7734], ["Br", "4a", 0, 0.0169, 0.6894], ["Br", "4a", 0, 0.1156, 0.4423], ["Br", "4a", 0, 0.1775, 0.0957], ["Br", "4a", 0, 0.2297, 0.804], ["Br", "4a", 0, 0.4252, 0.3928]], "relaxed_in": "r²SCAN+rVV10", "starting_structure": "a calculated one from the Alexandria database"}, "values": {"filled_shells": {"Pb 6s": {"electrons_per_atom": 2.0, "centre_eV": -7.4, "lower_mark_eV": -8.4, "upper_mark_eV": -1.6}, "Pb 6p": {"electrons_per_atom": 1.4, "centre_eV": null, "lower_mark_eV": null, "upper_mark_eV": -2.5}, "In 5s": {"electrons_per_atom": 1.9, "centre_eV": -2.53, "lower_mark_eV": -4.7, "upper_mark_eV": -0.3}, "In 5p": {"electrons_per_atom": 0.9, "centre_eV": null, "lower_mark_eV": null, "upper_mark_eV": -1.3}, "Br 4p": {"electrons_per_atom": 5.4, "centre_eV": -2.52, "lower_mark_eV": -4.0, "upper_mark_eV": -1.4}}, "shares_within_0.3_eV_of_the_valence_band_top_percent": {"Br 4p": 46, "In 5s": 46, "In 5p": 4, "Pb 6p": 1, "Pb 6s": 1, "the rest": 1}, "shares_within_0.3_eV_of_the_conduction_band_bottom_percent": {"Pb 6p": 48, "In 5p": 30, "Br 4p": 8, "In 5s": 2, "the rest": 12}, "shares_of_the_highest_filled_state_percent": {"In 5s": 48, "Br 4p": 46, "In 5p": 3, "Pb 6p": 2, "the rest": 1}, "shares_of_the_lowest_empty_state_percent": {"Pb 6p": 47, "In 5p": 32, "In 5s": 5, "Br 4p": 4, "Pb 6s": 1, "the rest": 12}}, "ground_state": {"method": "r²SCAN+rVV10", "program": "our DFT code", "energy_above_hull_meV_per_atom": 51, "magnetic_order": "none"}, "notes_on_the_results": {"notes": ["Part of Pb 6p lies far down, among the s bands, which pull its lower mark down to −14.2 eV, and can pull its centre too, which comes out at −4.45 eV, so neither is given as a value.", "Part of In 5p lies far down, among the s bands, which pull its lower mark down to −14.7 eV, and can pull its centre too, which comes out at −4.46 eV, so neither is given as a value.", "The remaining notes are on the crystal's structure and ground state.", "The crystal's relaxation moved far from the starting structure."]}, "run_times": {"this_property": ["Our DFT code, r²SCAN+rVV10 single point with density of states (18 atoms, 108 k-points, 676-point k-mesh for the density of states): 3.6 min on 16 vCPUs (Intel Xeon)."]}}